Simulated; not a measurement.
{"formula": "FrCrBr3", "space_group": "C2/m", "property": "magnetic ordering temperature, exchange couplings and magnons", "method": {"name": "r²SCAN+U+rVV10 (U = 1 eV on Cr) fit to collinear orders' energies, with a classical Monte Carlo", "program": "The DFT code and UppASD 6.0.2", "known_error": "On oxides and fluorides with a U it was mostly too low, and came within a quarter of the measured ordering temperature for 7 of 9 in our first test but only 1 of 11 in a second, where it gave 0.1 to 2 times the measured one, and it was far too high for a ferromagnetic iodide."}, "notes": ["The couplings are from the energies of collinear orders, with the relaxed crystal held. 13 runs were made, in cells of up to 20 atoms. The k-meshes have 18 to 30 points.", "The Curie–Weiss temperature is much rougher than an ordering temperature, and can have the wrong sign where couplings compete.", "A coupling's neighbours are the number of such pairs that an atom of its first site has, on average.", "With the same couplings, quantum spins S would have mean-field and Curie–Weiss temperatures (S + 1)/S times as large as these classical ones.", "With a U the couplings and magnons may still be too strong. Classical spins order too low, which can hide that in the temperature.", "An element's sites are numbered as they come in the structure.", "The values leave out spin–orbit coupling.", "The remaining notes are on the crystal's structure and ground state.", "Nearly all the compounds of Fr from which the hull is built are copies of like elements' compounds, so a missing competing phase is likelier than usual.", "In our tests on five chlorides and bromides, the gap in r²SCAN with a U was up to 1.5 eV too narrow.", "r²SCAN+U+rVV10 can choose the wrong magnetic order, or give one to a crystal that really has none."], "structure": {"cell": {"a": 13.226, "b": 7.576, "c": 6.45, "beta": 92.34}, "sites": [["Fr", "4i", 0.3324, 0, 0.2473], ["Cr", "2a", 0, 0, 0], ["Cr", "2c", 0, 0, 0.5], ["Br", "4i", 0.1647, 0, 0.7183], ["Br", "8j", 0.0793, 0.2404, 0.236]], "relaxed_in": "r²SCAN+U+rVV10 (U = 1 eV on Cr)", "starting_structure": "a guess, made by putting other elements into another crystal's structure, with its cell estimated from like compounds, by learned potentials and a fit to DFT's volumes"}, "values": {"curie_temperature_K": 24, "mean_field_temperature_K": 113, "curie_weiss_temperature_K": -113, "model_keeps_the_order": true, "magnon_bandwidth_meV": 15, "mean_spins_with_what_they_induce_μB": {"Cr1": 4.0, "Cr2": 4.0}, "chief_couplings": [{"pair": "Cr1–Cr2", "distance_Å": 3.22, "neighbours": 2, "spins": "opposed", "J_meV": -14.6}, {"pair": "Cr1–Cr1", "distance_Å": 6.45, "neighbours": 2, "spins": "parallel", "J_meV": -0.9}, {"pair": "Cr1–Cr1", "distance_Å": 7.62, "neighbours": 4, "spins": "parallel", "J_meV": 0.41}]}, "ground_state": {"method": "r²SCAN+U+rVV10", "program": "dft", "energy_above_hull_meV_per_atom": 0, "magnetic_order": "ferrimagnetic"}, "notes_on_the_results": {"notes": ["They are fitted to E = −Σ J e·e over pairs of unit vectors, so a positive J favours parallel spins. There are 5 couplings, out to 7.6 Å, which take in those of longer bonds. Of the couplings, 2 are too small to tell from none, and taken as none. The fit misses the energies by 0.17 meV per spin, where those energies span 30 meV per spin.", "All of one atom's couplings add up to: Cr1 +29.1, Cr2 +29.3 meV. In such a sum each counts as positive where it favours this order. In the model, parallel spins lie 29 meV per spin above this order, with the structure held.", "In the model this order is stable against every small turn, so no spiral, canting or other order lies lower.", "The magnons are from linear spin-wave theory without anisotropy, and long waves travel at 6.7 km/s in the fastest direction and 1.4 in the slowest.", "The remaining notes are on the crystal's structure and ground state.", "Its opposed Cr moments are equal, as in an antiferromagnet, and it counts as ferrimagnetic only because no symmetry relates their sites."]}, "run_times": {"this_property": ["r²SCAN+U+rVV10 single point, 2 runs (10 atoms, 30 k-points, spin-polarised): 78 to 98 s each on 4 vCPUs (Intel Xeon).", "r²SCAN+U+rVV10 single point, 11 runs (20 atoms, 18 k-points, spin-polarised): 33 to 73 s each on 16 vCPUs, summing to 9.1 min.", "UppASD, classical Heisenberg Monte Carlo temperature scan with the model's ground state and spin waves (2 spins and 5 couplings per cell, supercells of some thousands of spins): 21 s on 16 vCPUs (AMD EPYC).", "Together these used 2.7 vCPU-hours."]}}